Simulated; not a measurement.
{"material": "amorphous Sn₆₉Zn₃₁ oxide", "family": "amorphous oxide semiconductors", "design": {"base": "Sn", "second": "Zn", "second_percent": 31, "third": null, "third_percent": 0, "fourth": null, "fourth_percent": 0}, "nominal_atomic_percent": {"O": 62.83, "Sn": 25.65, "Zn": 11.52}, "method": "One cell of this glass, which learned potentials quenched from the melt and DFT then relaxed. One cell's values scatter about the glass's. Springs kept the hot anions from pairing. So fast a quench leaves more disorder than a real glass has, and the composition may really crystallise or unmix. VASP then calculated the cells in r²SCAN+rVV10 at one k-point, without spin. A cell counts as relaxed if no force is over 0.15 eV/Å. A learned potential proposes how the ions follow a strain or a field, and directions in which it slides are pinned. That can leave one cell's modulus a fifth too high. The moduli are Voigt's averages, an upper bound. Neighbours are counted within 1.32 times the cation's usual distance to its three nearest anions, and their means are over the cations. The mean bond length averages each kind of bond's median. The formation energy is from the elements' crystals and molecules, whose runs had their own cutoff and k-meshes, with no correction. The electrons' responses are plain r²SCAN's. ε∞ is from our DFT code, by perturbation theory on a 3×3×3 mesh, with the cells as VASP had relaxed them. The ions' part of κ is VASP's, with Born charges from a finite field at one k-point. The spectrum is VASP's, of independent electrons on a 3×3×3 mesh, with the empty bands raised by HSE06's shift. Tauc's line is fitted where α is 30,000 to 200,000 per cm, and no gap is given where it ends well below the cells' lowest transitions. The index is at 633 nm, from our DFT code's ε∞, with that spectrum's dispersion.", "check_against_measurements": {"summary": "Against measurements on dense films and bulk glasses of oxides and oxynitrides, this method's mean error, and its root-mean-square error in a change, were: density 1% low and 5% (45 cases); Young's modulus 18% low and 21% (29 cases); index 1% high and 3% (34 cases); dielectric constant κ 3% low and 37% (76 cases); Tauc gap 13% low and 23% (31 cases, and 1 with no value). Over amorphous materials of all sorts, they were 1% high and 2% for 50 bond lengths, and 1% high and 13% for 53 coordination numbers. No formation energy or thermal conductivity was compared. Those cases had ε∞ from VASP's finite field at one k-point, so the index and κ with our DFT code's ε∞ haven't been compared with measurements.", "properties": {"density": {"bar": "met", "least_change_taken_as_resolved": "12%"}, "Young's modulus": {"bar": "missed, with an error in a change of 21% (23% among films), against a bar of 11% and 64% for predicting no change", "least_change_taken_as_resolved": "26%"}, "refractive index": {"bar": "missed, with an error in a change of 4.1% among films, against a bar of 3.5% and 19% for predicting no change", "least_change_taken_as_resolved": "7%"}, "dielectric constant κ": {"bar": "missed, with an error in a change of 37% (45% among films), against a bar of 15% and 90% for predicting no change", "least_change_taken_as_resolved": "57%"}, "mean bond length": {"bar": "missed, with an error in a change of 2.7% among films, against a bar of 2% and 22% for predicting no change", "least_change_taken_as_resolved": "4%"}, "mean coordination number": {"bar": "missed, with an error in a change of 13% (15% among films), against a bar of 10% and 69% for predicting no change", "least_change_taken_as_resolved": "17%"}}}, "atoms_in_the_cell": {"O": 63, "Sn": 26, "Zn": 11}, "density_g_per_cm3": 6.322, "youngs_modulus_gpa": 109.918, "mean_coordination": 5.324, "mean_bond_length_angstrom": 2.042, "formation_energy_ev_per_atom": -1.703, "static_dielectric_constant": 14.265, "refractive_index": 2.121, "bulk_modulus_gpa": 105.918, "shear_modulus_gpa": 41.415, "electronic_dielectric_constant": 4.27, "hse06_gap_between_levels_at_gamma_ev": 2.278, "failures": [], "structure_from_the_learned_potential": {"cubic_cell_side_angstrom": 10.846, "positions_angstrom": {"O": [[7.498, 0.884, 0.483], [5.944, 9.363, 10.019], [1.727, 9.8, 2.601], [9.902, 7.128, 5.498], [8.802, 1.139, 4.574], [6.369, 5.453, 8.92], [3.818, 10.793, 8.977], [4.313, 7.716, 7.659], [4.587, 6.805, 10.814], [1.968, 3.945, 3.358], [1.69, 4.763, 0.608], [7.517, 6.612, 2.729], [1.5, 9.82, 7.55], [6.119, 1.444, 5.134], [4.674, 3.76, 10.495], [0.823, 1.755, 4.756], [4.357, 10.581, 1.372], [1.807, 10.44, 10.573], [6.756, 4.752, 1.133], [5.435, 2.33, 2.157], [0.378, 3.893, 6.231], [9.759, 4.153, 3.807], [4.524, 7.192, 4.586], [1.963, 1.926, 9.354], [2.62, 2.224, 1.091], [8.94, 5.68, 7.668], [3.101, 1.894, 6.655], [4.333, 9.889, 4.445], [5.882, 2.199, 7.891], [3.23, 4.965, 8.641], [8.516, 2.921, 6.895], [10.313, 0.152, 2.062], [5.091, 10.224, 6.847], [1.844, 7.986, 5.003], [2.86, 7.402, 2.292], [10.355, 1.158, 7.524], [10.252, 1.617, 10.115], [9.528, 5.378, 1.414], [5.573, 8.399, 2.077], [8.405, 6.959, 10.291], [2.849, 5.106, 5.585], [10.784, 2.895, 1.381], [7.134, 8.164, 8.189], [8.228, 9.147, 0.591], [10.601, 9.859, 5.038], [3.5, 2.072, 4.113], [1.147, 6.861, 7.538], [10.321, 9.861, 9.913], [0.744, 6.17, 3.514], [4.341, 5.111, 2.935], [5.26, 4.296, 6.522], [5.343, 1.335, 10.353], [7.875, 3.208, 9.894], [10.432, 4.387, 9.418], [6.917, 4.149, 4.4], [7.794, 0.077, 8.619], [7.185, 10.555, 2.95], [9.59, 8.627, 7.647], [8.057, 2.691, 2.14], [7.507, 9.082, 5.53], [0.06, 7.746, 1.036], [6.536, 6.77, 6.033], [9.491, 8.555, 3.039]], "Sn": [[3.411, 0.859, 10.74], [6.427, 10.0, 1.131], [9.301, 1.535, 1.08], [6.386, 2.852, 0.463], [3.745, 9.114, 2.624], [8.523, 9.121, 9.368], [3.687, 3.222, 2.46], [5.636, 7.368, 9.257], [0.437, 9.635, 0.911], [8.302, 7.351, 6.679], [4.284, 0.794, 5.491], [0.712, 0.321, 8.867], [2.779, 6.312, 3.952], [5.802, 0.239, 8.701], [8.931, 7.382, 1.447], [8.4, 5.113, 9.528], [8.039, 4.645, 2.752], [10.03, 2.144, 5.801], [0.446, 8.434, 6.446], [4.944, 3.97, 8.511], [0.369, 4.639, 2.275], [5.522, 8.52, 5.703], [8.695, 9.982, 4.191], [0.861, 3.192, 10.443], [6.729, 3.037, 6.117], [2.185, 3.17, 5.354]], "Zn": [[10.488, 5.392, 5.079], [8.764, 1.823, 8.668], [6.891, 1.591, 3.345], [0.077, 5.313, 7.806], [5.56, 5.508, 4.877], [5.602, 6.394, 1.731], [0.508, 8.156, 3.488], [3.317, 5.385, 10.614], [0.778, 0.207, 3.721], [3.272, 9.304, 7.966], [2.933, 6.225, 7.223]]}}, "structure_relaxed_by_dft": {"cubic_cell_side_angstrom": 10.813, "positions_angstrom": {"O": [[7.481, 0.869, 0.453], [5.944, 9.333, 9.982], [1.714, 9.739, 2.593], [9.898, 7.119, 5.472], [8.773, 1.158, 4.556], [6.324, 5.384, 8.848], [3.794, 10.741, 8.955], [4.329, 7.669, 7.641], [4.579, 6.794, 10.778], [1.97, 3.943, 3.36], [1.679, 4.773, 0.618], [7.503, 6.585, 2.761], [1.513, 9.815, 7.525], [6.099, 1.419, 5.14], [4.635, 3.753, 10.472], [0.848, 1.754, 4.752], [4.334, 10.535, 1.357], [1.784, 10.418, 10.554], [6.721, 4.734, 1.14], [5.416, 2.304, 2.151], [0.398, 3.895, 6.244], [9.737, 4.109, 3.836], [4.511, 7.178, 4.565], [1.978, 1.947, 9.312], [2.6, 2.216, 1.1], [8.932, 5.683, 7.639], [3.123, 1.915, 6.671], [4.312, 9.853, 4.431], [5.856, 2.181, 7.871], [3.144, 4.914, 8.622], [8.487, 2.949, 6.876], [10.281, 0.149, 2.055], [5.079, 10.179, 6.833], [1.867, 7.97, 5.012], [2.866, 7.352, 2.257], [10.332, 1.17, 7.467], [10.233, 1.636, 10.065], [9.496, 5.35, 1.431], [5.575, 8.367, 2.078], [8.218, 6.894, 10.281], [2.826, 5.108, 5.582], [10.757, 2.885, 1.385], [7.115, 8.146, 8.139], [8.206, 9.114, 0.57], [10.579, 9.831, 5.013], [3.513, 2.077, 4.119], [1.164, 6.881, 7.562], [10.273, 9.863, 9.873], [0.739, 6.166, 3.506], [4.346, 5.085, 2.955], [5.198, 4.265, 6.481], [5.317, 1.338, 10.317], [7.851, 3.18, 9.864], [10.398, 4.4, 9.414], [6.894, 4.099, 4.384], [7.764, 0.086, 8.544], [7.169, 10.533, 2.937], [9.567, 8.612, 7.623], [8.037, 2.681, 2.119], [7.493, 9.046, 5.49], [0.022, 7.684, 0.917], [6.53, 6.718, 6.002], [9.473, 8.539, 2.991]], "Sn": [[3.392, 0.854, 10.71], [6.408, 9.977, 1.128], [9.277, 1.528, 1.058], [6.358, 2.845, 0.458], [3.738, 9.07, 2.616], [8.486, 9.128, 9.317], [3.681, 3.21, 2.456], [5.668, 7.314, 9.24], [0.418, 9.575, 0.903], [8.287, 7.338, 6.635], [4.262, 0.777, 5.488], [0.712, 0.344, 8.833], [2.769, 6.299, 3.945], [5.774, 0.23, 8.674], [8.883, 7.344, 1.429], [8.36, 5.074, 9.471], [8.015, 4.619, 2.757], [10.0, 2.186, 5.759], [0.46, 8.427, 6.443], [4.863, 3.923, 8.472], [0.371, 4.624, 2.282], [5.511, 8.478, 5.703], [8.683, 9.967, 4.163], [0.873, 3.198, 10.415], [6.692, 3.023, 6.111], [2.196, 3.172, 5.359]], "Zn": [[10.484, 5.378, 5.084], [8.734, 1.819, 8.612], [6.88, 1.603, 3.358], [0.104, 5.33, 7.814], [5.537, 5.476, 4.828], [5.587, 6.365, 1.73], [0.493, 8.149, 3.529], [3.301, 5.388, 10.593], [0.797, 0.225, 3.69], [3.263, 9.239, 7.958], [2.936, 6.218, 7.212]]}}, "run_times": ["r²SCAN response to a field in our DFT code, 4 runs (100 to 102 atoms): 31 to 37 s each on one H100."]}